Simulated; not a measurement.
{"formula": "PdBi", "space_group": "Cmc2_1", "property": "relaxed structure and formation energy", "method": {"name": "r²SCAN", "program": "dft", "known_error": "On compounds other than oxides and halides in our tests, it missed measured formation enthalpies by 0.06 eV per atom and volumes by 1.6% on average. Its competing phases and elements may have used any of our builds. Put on one zero, their energies agreed within 0.13 meV per atom in nine of ten, but about one magnetic run in fifty ended in another state."}, "notes": ["A learned potential took the relaxation's first steps, and DFT finished it. No distortion of lower symmetry was looked for, except any that an order of spins or orbitals brings, so the crystal may be unstable against one.", "The values with spin–orbit coupling rest on a further run, with no atom moved. All the others leave it out. In our tests on four compounds of Pb, formation energies lay 0.12 eV per atom below measured enthalpies on average without the coupling, and 0.03 below with it.", "The hull is built from a list of measured and predicted phases of these elements, in the same method. Most of those were relaxed by a learned potential and then loosely by DFT, which in a few left the potential's cell as it was.", "In our tests the cohesive energies of 22 transition metals missed by 0.4 eV per atom on average, and a compound carries its elements' errors in proportion.", "Without spin–orbit coupling, which lowers free atoms of Tl, Pb, Bi and Po, the cohesive energy is too high.", "The states at the Fermi level are averaged over about 0.1 eV.", "A label such as Pd1 counts that element's sites, in the structure's order.", "The formation energy is relative to fcc Pd (ferromagnetic in r²SCAN, unlike the real metal; the moments lower that metal by about 10 meV per Pd atom) and rhombohedral Bi."], "caution": "Some of these results are doubtful; see the notes after them.", "structure": {"cell": {"a": 8.769, "b": 7.298, "c": 10.725}, "sites": [["Pd", "4a", 0, 0.0876, 0], ["Pd", "4a", 0, 0.3262, 0.4932], ["Pd", "8b", 0.2454, 0.3794, 0.6671], ["Bi", "4a", 0, 0.1235, 0.7276], ["Bi", "4a", 0, 0.3646, 0.2241], ["Bi", "8b", 0.2278, 0.3778, 0.9445]], "relaxed_in": "r²SCAN", "before_relaxation": {"source": "a calculated one from the Materials Project", "space_group": "Cmc2_1", "cell": {"a": 8.932, "b": 7.292, "c": 10.799}, "sites": [["Pd", "4a", 0, 0.0906, 0], ["Pd", "4a", 0, 0.3322, 0.4931], ["Pd", "8b", 0.2456, 0.3777, 0.6651], ["Bi", "4a", 0, 0.1227, 0.7275], ["Bi", "4a", 0, 0.367, 0.2224], ["Bi", "8b", 0.2305, 0.377, 0.9418]]}}, "values": {"formation_energy_eV_per_atom": -0.257, "energy_above_hull_meV_per_atom": 42, "cohesive_energy_eV_per_atom": 3.45, "band_gap_eV": 0.0, "states_at_fermi_level_per_eV_per_atom": 0.41, "unenhanced_sommerfeld_coefficient_mJ_per_K2_per_mol_of_atoms": 0.96, "density_g_per_cm3": 12.21, "volume_Å3_per_atom": 21.45, "magnetic_order": "none", "formation_energy_with_spin_orbit_eV_per_atom": -0.19, "band_gap_with_spin_orbit_eV": 0.0, "states_at_fermi_level_with_spin_orbit_per_eV_per_atom": 0.51, "dimensions_of_bonding": 3, "is_polar": true, "nearest_neighbours_Å": {"Pd–Bi": 2.86, "Pd–Pd": 2.87}, "neighbours": {"Pd1": "3 Pd (2 at 2.87 and 1 at 3.02 Å) and 7 Bi at 2.89 to 3.14 Å", "Pd2": "7 Bi (6 at 2.86 to 2.99 and 1 at 3.35 Å) and 3 Pd (2 at 2.87 and 1 at 3.02 Å)", "Pd3": "2 Pd at 2.87 Å and 7 Bi at 2.91 to 3.05 Å", "Bi1": "7 Pd (1 at 2.89, 3 at 2.92 and 3 at 2.93 Å)", "Bi2": "7 Pd at 2.90 to 3.35 Å", "Bi3": "7 Pd at 2.86 to 3.05 Å"}, "shortest_distances_of_other_pairs_Å": {"Bi–Bi": 3.56}, "lowest_mixture_of_other_formulas": [{"formula": "Pd3Bi4", "space_group": "C2/m", "share_of_atoms": 0.583, "formation_energy_eV_per_atom": -0.245, "structure_is_from": "Alexandria"}, {"formula": "Pd3Bi2", "space_group": "Ibam", "share_of_atoms": 0.417, "formation_energy_eV_per_atom": -0.262, "structure_is_from": "Alexandria"}], "energy_above_that_mixture_meV_per_atom": -5}, "measured": ["Measured on BiPd (P21): Sommerfeld coefficient 2.21 mJ/(K² mol of atoms) (below 5 K, from the heat capacity, on a single crystal).", "Measured on BiPd (α, P21): Sommerfeld coefficient 2 mJ/(K²·mol of atoms) (single crystal).", "Measured: band gap 0 eV (orthorhombic, a metal, no gap).", "Measured on PdBi (sobolevskite, P63/mmc): density 11.88 g/cm³ (X-ray density).", "Measured: volume 20.90 Å³/atom (diffraction)."], "notes_on_the_results": {"notes": ["The crystal lies 42 meV per atom above another structure of this formula, a measured one (COD 9004224) in space group P6_3/mmc. That structure has a formation energy of −0.298 eV per atom and 22.7 Å³ per atom, and is listed with 4 atoms in its primitive cell. On its own mesh of k-points, that structure's gap is zero in r²SCAN.", "No lower state came from starting with parallel spins."]}, "run_times": {"relaxation_and_ground_state": ["r²SCAN single point, 5 runs (16 atoms): from 29 s (32 k-points, spin-polarised) to 98 s (288 k-points) on 4 vCPUs, summing to 4.0 min.", "r²SCAN relaxation (16 atoms, 144 k-points, 5 steps): 3.2 min on 4 vCPUs (Intel Xeon Platinum 8259CL).", "r²SCAN single point with band energies (16 atoms, 144 k-points, bands at 133 k-points): 64 s on 16 vCPUs (AMD EPYC).", "r²SCAN single point with density of states (16 atoms, 75 k-points, 600-point k-mesh for the density of states): 92 s on 4 vCPUs (Intel Xeon 6975P-C).", "r²SCAN+SOC single point with density of states (16 atoms, 75 k-points, 600-point k-mesh for the density of states): 1.7 min on 16 vCPUs (AMD EPYC).", "Together these used 79 vCPU-minutes."]}}